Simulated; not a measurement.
{"formula": "Co6RhIr", "space_group": "P-6m2", "property": "Bader charges", "method": {"name": "r²SCAN, with Bader's analysis of the density", "program": "our DFT code", "known_error": "In our tests on over 100 crystals, our DFT code's and VASP's mean charges of an element differed by 0.01 e in the median, and by about 0.3 e at most, in perchlorates, where our DFT code's match a calculation with all the electrons."}, "notes": ["A Bader charge is not an oxidation state: in a salt it's usually smaller, and in an alloy it also counts how the atoms share the space.", "Our own script averages the atoms' charges, and gives any maximum of the density on a bond between two like atoms of a non-metal or metalloid to those atoms.", "Electrons between the atoms, as in an electride, count as an atom's unless the density has a maximum there.", "The values leave out spin–orbit coupling.", "The remaining notes are on the crystal's structure and ground state.", "r²SCAN puts the magnetic metals Cr, Fe and Co too low in energy beside many of their compounds, so one that has been made can seem unstable, most of all where that element is among its competing phases.", "The magnetic orders were compared without spin–orbit coupling, which is strong on Rh and Ir, and can change which is lowest.", "r²SCAN can give a metal moments that are too large, or that the real one lacks, and can choose the wrong order."], "values": {"mean_charges_e": {"Co": 0.22, "Rh": -0.48, "Ir": -0.82}, "mean_basin_volumes_Å3": {"Co": 10.3, "Rh": 14.9, "Ir": 16.9}}, "structure": {"cell": {"a": 5.136, "c": 4.103}, "sites": [["Co", "3j", 0.5052, 0.4948, 0], ["Co", "3k", 0.8286, 0.1714, 0.5], ["Rh", "1a", 0, 0, 0], ["Ir", "1d", "1/3", "2/3", 0.5]], "relaxed_in": "r²SCAN", "starting_structure": "a calculated one from the Alexandria database"}, "ground_state": {"method": "r²SCAN", "program": "our DFT code", "energy_above_hull_meV_per_atom": 14, "magnetic_order": "ferromagnetic"}, "run_times": {"this_property": ["Our DFT code, r²SCAN single point with Bader charges (8 atoms, 1,200 k-points, spin-polarised): 2.4 min on 4 vCPUs (AMD EPYC)."]}}